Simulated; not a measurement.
{"formula": "La2Rh6GeB", "space_group": "Pmmn", "property": "plasma frequency and Fermi velocity", "method": {"name": "r²SCAN", "program": "The DFT code and BoltzTraP2 26.3.1", "known_error": "In our tests on 28 metals, its plasma frequencies missed the measured ones by 13% in the median and were mostly too high, most of all in the magnets Fe and FeSn, at 1.7 and 2.6 times the measured."}, "notes": ["BoltzTraP2 interpolated the bands from 720 irreducible k-points. The sums over the Fermi surface are at 300 K, without spin–orbit coupling. The plasma frequency is Drude's, unscreened. All electrons are taken to have one mean free path λ, which isn't calculated. Correlations that make electrons heavier are left out."], "structure": {"origin_choice": 2, "cell": {"a": 6.517, "b": 8.667, "c": 6.083}, "sites": [["La", "4e", 0.25, 0.5048, 0.2355], ["Rh", "4e", 0.25, 0.5156, 0.7054], ["Rh", "4f", 0.0235, 0.25, 0.5041], ["Rh", "4f", 0.5447, 0.25, 0.0481], ["Ge", "2a", 0.25, 0.25, 0.8262], ["B", "2b", 0.25, 0.75, 0.667]], "relaxed_in": "r²SCAN", "starting_structure": "a calculated one from the Alexandria database"}, "values": {"plasma_frequency_eV": 2.34, "rms_fermi_velocity_1e5_m_per_s": 2.51, "resistivity_times_mean_free_path_1e-16_ohm_m2": 26.2, "lowest_plasma_frequency_eV": 2.25, "highest_plasma_frequency_eV": 2.41, "resistivity_times_mean_free_path_along_best_axis_1e-16_ohm_m2": 23.0, "resistivity_times_mean_free_path_along_worst_axis_1e-16_ohm_m2": 30.2}, "ground_state": {"method": "r²SCAN", "program": "dft", "energy_above_hull_meV_per_atom": 82, "magnetic_order": "none"}, "notes_on_the_results": {"notes": ["The plasma frequency is 2.41 eV along b, 2.35 along a and 2.25 along c, with a root mean square of 2.34. On their own k-mesh, these sums have 0.57 states per eV and atom at the Fermi level.", "The resistivity times λ is 23.0 × 10⁻¹⁶ Ω m² along b, 26.4 along c and 30.2 along a, with a harmonic mean of 26.2."]}, "run_times": {"this_property": ["r²SCAN single point with band energies, 8 runs (20 atoms, 144 k-points): from 13 s (bands at 54 k-points) to 38 s (bands at 320 k-points) on 16 vCPUs (AMD EPYC), summing to 3.5 min.", "BoltzTraP2, band interpolation and Boltzmann transport, 4 runs (20 atoms, 10 bands): from 4 s (54 irreducible k-points) to 8 s (280 irreducible k-points) on 4 vCPUs (AMD EPYC), summing to 23 s.", "Together these used 58 vCPU-minutes."]}}